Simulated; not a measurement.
{"formula": "Hf2BiP", "space_group": "R3m", "property": "optical response and colour of a metal", "method": {"name": "r²SCAN", "program": "dft", "known_error": "In our tests on 21 metals, its reflectance near 633 nm missed the measured one by 4 percentage points in the median, but by 19 to 28 in copper, TiN and AuAl₂, and in an earlier test by 38 in VN."}, "notes": ["The spectrum is that of independent particles, without local fields or spin–orbit coupling. The free electrons' damping isn't calculated, but taken as 0.1 eV. The transitions between bands are smeared by 0.1 eV, and their lifetimes, which would smooth peaks and dips, are left out.", "A reflectance is a flat surface's at normal incidence, and the colour is that of its mirror reflection in daylight. They and ε are means over polarisations. The film is free-standing and has that mean ε, and the sunlight is AM1.5G. The sphere is far smaller than the wavelength, and a value for a range is a mean over photon energy.", "The lowest plasmon is taken as the first energy at which ε₁ rises through zero with an ε₂ under 2, or under 5 if that zero is sharp. The strongest peak of energy loss can lie far higher. Over 8 eV ε₁ often grazes zero, so the plasmon can be many eV wide, and another zero could have counted. Its energy hasn't been tested against measurement."], "caution": "The crystal's structure or ground state is in some doubt; see the notes after the results.", "structure": {"cell": {"a": 3.804, "c": 20.387}, "sites": [["Hf", "3a", 0, 0, 0], ["Hf", "3a", 0, 0, 0.2021], ["Bi", "3a", 0, 0, 0.4338], ["P", "3a", 0, 0, 0.6027]], "relaxed_in": "r²SCAN", "starting_structure": "a calculated one from the Alexandria database"}, "values": {"unscreened_plasma_energy_of_free_electrons_eV": 1.6, "least_unscreened_plasma_energy_over_polarisations_eV": 1.28, "polarisation_of_plasmon_and_onset": "across c", "lowest_plasmon_eV": 18.63, "interband_onset_eV": null, "reflectance_percent": {"450 nm": 48, "550 nm": 52, "633 nm": 51, "650 nm": 51}, "permittivity_at_633_nm": {"ε1": 7.7, "ε2": 22}, "interband_ε2": {"0.5 eV": 54, "0.75 eV": 55, "1 eV": 37, "1.25 eV": 28, "1.5 eV": 22, "2 eV": 22, "3 eV": 14, "5 eV": 12}, "colour_CIELAB": {"L*": 77, "a*": -3, "b*": 3, "C*": 4}, "sunlight_absorbed_by_an_opaque_piece_percent": 46, "daylight_through_a_10_nm_film_percent": 20, "width_of_hyperbolic_range_eV": 0.0, "absorption_of_a_small_sphere_in_water_um2_per_um3": {"400 to 700 nm": 13, "700 to 1350 nm": 4.7}, "mean_interband_ε2_from_800_to_2500_nm": 39}, "ground_state": {"method": "r²SCAN", "program": "dft", "energy_above_hull_meV_per_atom": 50, "magnetic_order": "none"}, "notes_on_the_results": {"notes": ["The free electrons' plasma energy is 1.60 eV (1.7 across c and 1.3 along c). The plasmon is given for light polarised across c, where the crystal conducts best. That polarisation's ε₁ first rises through zero at 0.18 eV, but with an ε₂ of 64 that is too damped to count as a plasmon. The lowest zero that is sharp, or has little loss, is the plasmon at 18.63 eV.", "Up to 8 eV, the mean ε₂ of the transitions between bands has a local peak of 60 at 0.6 eV. For light polarised across c, the ε₂ of the transitions between bands is already over 1 at 0.3 eV, the lowest energy that is looked at, so no onset is given. A clear window, in which it stays under 1 just above the plasmon, is looked for only where the plasmon lies under 5 eV.", "At 633 nm, depending on the polarisation, it reflects 50% across c and 52% along c, a contrast of 2 points.", "The absorption of a small sphere of it in water has no strong, clear peak between 0.5 and 5 eV, but rises to 44 μm² per μm³ by 5 eV. The sphere's plasmon needs ε₁ near −3.5 and a small ε₂.", "From 4.16 eV to 4.88 eV, ε₁ is negative for one polarisation and positive for another, and that is the widest of several such stretches. But to count as hyperbolic it has to be larger in size than ε₂ in both, and no such range is 0.05 eV wide. Within that stretch it comes nearest at 4.28 eV, where ε is 1.2 + 12i across c and −2.0 + 16i along c.", "The remaining notes are on the crystal's structure and ground state.", "The crystal lies 50 meV per atom above another structure of this formula, one built by analogy with a form of Hf₂SbP, in space group P6_3/mmc."]}, "run_times": {"this_property": ["r²SCAN single point with independent-particle optics (4 atoms, 864 k-points, 72 bands, k·p interpolation between the k-points): 62 s on 4 vCPUs (Intel Xeon)."]}}